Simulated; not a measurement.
{"material": "amorphous SiO₂/largely crystalline HfO₂ with an oxide layer of 50% Nb and 50% Y", "family": "dipole layers between amorphous silica and largely crystalline hafnia", "design": {"dopant": "Nb", "codopant": "Y", "share": 50}, "added_cations_1e14_per_cm2": {"Nb": 3.63, "Y": 3.63}, "method": "Learned potentials made this structure. NEP89 quenched the two films, and PET-MAD relaxed them, and then, with every mass set to 25 u, melted the middle of the stack at 5000 K, held it at 3200 K for 4.5 ps, cooled it to 1400 K in 9 ps and then to 100 K, and relaxed it. r²SCAN at 500 eV (PAW, Γ point, dipole correction) then relaxed it for up to 12 steps, towards 0.12 eV/Å. Atoms tagged 0 stayed where the potentials put them, and those tagged 2 moved as one body. The undoped stacks' and crystalline oxides' values were calculated beforehand in the DFT code, with the same PAW files. A threshold shift is the vacuum step of a blank, which is the same stack with a layer of HfO₂, less this stack's.", "check_against_measurements": "This method missed its check: for six elements, differences between mean shifts were 0.32 V off, where 0.25 was allowed and predicting no change gives 0.44. That supports a large change's direction, and not its size. The other quantities are unchecked. No measured shift was compared for Nb. Measured with Y alone, in other stacks: −0.14 V for 0.1 nm of its oxide, and −0.22 V for 0.7 nm (Zheng et al., IEEE Transactions on Electron Devices, 2022).", "limits": "There is no silicon channel, gate metal or fixed charge, and the layer was put at the interface by hand. The potentials have no explicit long-range electrostatics. PET-MAD's energies favour large dipoles more than r²SCAN's do, so it probably exaggerates differences between layers. The slab's free faces can set its gap. The melt's height is fixed by an assumed volume for each oxide, which the added thickness mostly repeats.", "note": "This is one small glass. Its step scatters from glass to glass by 0.6 to 1.2 V, depending on the layer, so only the mean of many is a prediction. A state's shares are as the DFT code divides it among the atoms, and another division would give other shares.", "zero_of_the_shifts": "The blank only adds HfO₂ to HfO₂, which should shift nothing, yet its vacuum step lies 0.26 ± 0.05 V from that of the stack with no layer, for an unknown cause. So the zero of these shifts is unsure by about that much, and those from the blank were mostly more negative than the measured ones. This layer's mean shift is negative from the blank and positive from the stack with no layer, so the calculation doesn't show which way it moves a threshold.", "threshold_shift_of_all_cells_V": {"mean": -0.158, "standard_error": 0.061, "cells": 126, "mean_from_the_stack_with_no_layer": 0.104}, "r2SCAN": {"vacuum_step_hafnia_less_silica_eV": -2.269, "slab_gap_eV": 3.153, "highest_filled_state_shares": {"O": 0.94, "Si": 0.03, "Hf": 0.0, "Y": 0.02, "Nb": 0.0}, "lowest_empty_state_shares": {"O": 0.32, "Si": 0.0, "Hf": 0.06, "Y": 0.01, "Nb": 0.61}, "threshold_shift_V": 0.412, "largest_force_left_eV_per_angstrom": 0.142, "dopants": {"Nb": {"effective_coordination_number": 4.77, "oxygen_bond_angstrom": 1.938, "share_of_its_oxygens_on_Si": 0.06, "share_of_its_oxygens_on_Hf": 0.67}, "Y": {"effective_coordination_number": 5.31, "oxygen_bond_angstrom": 2.27, "share_of_its_oxygens_on_Si": 0.29, "share_of_its_oxygens_on_Hf": 0.62}}, "Si_O_Si_bridges": 44, "oxygens_on_one_Si": 8, "O_O_bonds": 0}, "structure_from_the_learned_potentials": {"cell_angstrom": [10.5, 10.5, 30.0], "elements": "O O Si O Si O O O O O Si Si O O O O O O O Si O O Si O O O O O Si O O O O Si O Si O Si O O Si O O O Si O O O Si O Si Si Si Si Si O O O O O O O O O Si Si Si Si O Si O Si Hf O O O Hf Hf O O O O O O Hf Hf O O O O O O O O O O O O O O O Hf Hf O O Hf Hf O O Hf Hf O O O Hf O O Hf Hf Hf O Hf O O O O O Hf O O Hf Hf O Hf O O O O Hf Hf O O Hf Hf Y Nb O O O Nb O O O O O O O O Nb O Y O O Y Y O O Nb", "tags": "000100110111100000111011001101010000010101100100101111111100111110000000112212212121222121111221222222112111122221221122112121122211211112121112111111111111111111111111", "positions_angstrom": [[3.497, 2.172, 6.592], [4.709, 10.22, 8.919], [0.591, 2.062, 8.954], [7.384, 2.53, 9.711], [2.102, 1.363, 6.602], [1.678, 7.81, 5.494], [1.14, 2.102, 10.474], [1.862, 4.674, 14.78], [9.574, 1.588, 8.61], [8.825, 0.492, 10.804], [6.034, 3.401, 9.537], [9.876, 5.179, 12.124], [4.829, 0.604, 11.581], [1.025, 2.388, 5.937], [9.637, 4.157, 6.685], [4.038, 8.484, 6.146], [7.383, 0.137, 8.561], [5.687, 0.768, 6.752], [6.443, 9.15, 10.8], [4.957, 5.255, 11.719], [10.04, 5.808, 10.629], [10.448, 8.305, 9.227], [4.992, 9.89, 10.565], [5.514, 3.904, 10.984], [1.365, 6.654, 7.875], [8.922, 6.267, 8.306], [8.257, 7.519, 10.649], [2.107, 7.543, 10.16], [2.509, 8.99, 6.252], [8.834, 10.245, 13.455], [2.26, 10.498, 5.727], [4.112, 8.578, 10.944], [4.19, 7.248, 8.523], [8.236, 1.189, 9.429], [9.948, 6.637, 5.959], [6.011, 10.142, 7.893], [7.526, 5.428, 6.265], [3.685, 7.296, 10.078], [5.747, 3.474, 6.667], [3.747, 3.213, 15.209], [4.978, 2.168, 7.207], [8.406, 4.736, 12.688], [0.034, 6.245, 13.159], [4.911, 2.234, 8.85], [9.001, 5.64, 6.814], [7.925, 8.941, 15.693], [5.216, 6.1, 6.627], [1.629, 1.094, 8.151], [1.091, 2.483, 12.041], [0.963, 3.523, 8.314], [6.974, 7.822, 11.577], [9.442, 7.006, 9.671], [9.186, 0.886, 12.35], [3.035, 3.948, 13.916], [7.615, 9.443, 14.145], [4.087, 4.861, 13.056], [3.87, 5.837, 10.687], [2.522, 2.74, 12.864], [6.573, 4.87, 8.72], [2.074, 9.091, 7.805], [7.234, 8.25, 13.135], [8.284, 2.17, 12.565], [0.323, 3.874, 12.186], [6.37, 10.474, 14.575], [7.839, 3.396, 13.537], [6.244, 4.941, 7.113], [4.938, 7.596, 7.155], [1.471, 7.997, 8.8], [6.199, 8.6, 7.427], [1.042, 6.544, 6.276], [1.518, 5.007, 5.992], [0.704, 3.779, 6.712], [10.054, 9.09, 20.332], [2.002, 8.893, 16.733], [6.423, 6.517, 22.69], [9.923, 3.994, 22.501], [6.467, 3.737, 20.396], [8.173, 5.402, 22.983], [8.169, 9.281, 24.436], [6.385, 5.02, 18.879], [6.423, 3.992, 22.499], [8.207, 5.114, 20.83], [2.923, 6.516, 22.692], [1.222, 10.314, 20.89], [4.672, 5.402, 22.982], [1.171, 0.154, 22.968], [8.176, 6.842, 24.503], [8.229, 2.596, 20.62], [9.922, 1.273, 22.682], [6.254, 3.199, 13.662], [4.643, 7.845, 20.626], [6.295, 10.239, 18.794], [6.544, 2.227, 18.875], [4.67, 9.282, 24.44], [4.673, 6.841, 24.506], [1.137, 5.158, 20.802], [6.42, 9.245, 22.487], [4.671, 4.028, 24.452], [9.923, 6.519, 22.681], [4.67, 1.586, 24.497], [9.923, 9.248, 22.485], [6.423, 7.991, 24.073], [6.388, 10.027, 16.677], [4.643, 10.399, 20.769], [2.923, 9.242, 22.486], [4.737, 6.341, 19.149], [9.907, 3.821, 20.375], [1.123, 3.238, 17.218], [3.19, 2.58, 18.445], [1.171, 5.402, 22.981], [9.923, 7.99, 24.068], [1.173, 4.028, 24.453], [1.172, 1.585, 24.499], [1.656, 6.107, 16.941], [2.923, 7.991, 24.074], [2.922, 1.269, 22.681], [8.226, 8.008, 20.519], [2.802, 4.214, 16.827], [9.922, 2.735, 24.081], [6.422, 2.734, 24.079], [2.866, 5.046, 18.902], [1.191, 1.566, 18.546], [8.171, 4.028, 24.455], [8.131, 0.54, 17.26], [2.921, 3.992, 22.498], [3.028, 7.596, 18.713], [1.185, 2.643, 20.303], [4.671, 0.153, 22.967], [1.168, 6.841, 24.503], [6.422, 1.269, 22.685], [4.674, 1.183, 19.101], [2.939, 3.732, 20.406], [8.172, 1.586, 24.501], [2.889, 9.084, 20.336], [1.278, 0.736, 16.652], [4.659, 5.126, 20.832], [10.059, 7.851, 18.489], [1.171, 9.28, 24.439], [1.172, 6.407, 19.029], [8.172, 0.156, 22.968], [8.175, 10.491, 20.669], [4.662, 2.611, 20.57], [6.366, 8.913, 20.359], [2.922, 2.735, 24.077], [8.164, 6.472, 19.021], [8.171, 1.174, 19.134], [0.109, 8.221, 15.107], [4.783, 0.859, 16.955], [9.731, 5.748, 15.9], [0.606, 6.497, 14.935], [0.252, 1.24, 12.664], [1.189, 7.839, 20.483], [8.589, 3.247, 14.959], [10.143, 0.033, 18.858], [9.621, 2.456, 18.617], [4.309, 5.862, 17.008], [6.06, 6.463, 11.779], [3.329, 0.257, 14.647], [3.288, 7.418, 16.462], [2.683, 7.149, 14.796], [10.118, 9.452, 16.781], [2.872, 0.064, 18.806], [4.612, 8.862, 16.459], [9.593, 3.771, 16.682], [4.955, 1.489, 13.532], [9.976, 5.108, 18.77], [6.297, 7.624, 18.706], [3.05, 10.484, 16.369]]}, "structure_after_r2SCAN": {"cell_angstrom": [10.5, 10.5, 30.0], "elements": "O O Si O Si O O O O O Si Si O O O O O O O Si O O Si O O O O O Si O O O O Si O Si O Si O O Si O O O Si O O O Si O Si Si Si Si Si O O O O O O O O O Si Si Si Si O Si O Si Hf O O O Hf Hf O O O O O O Hf Hf O O O O O O O O O O O O O O O Hf Hf O O Hf Hf O O Hf Hf O O O Hf O O Hf Hf Hf O Hf O O O O O Hf O O Hf Hf O Hf O O O O Hf Hf O O Hf Hf Y Nb O O O Nb O O O O O O O O Nb O Y O O Y Y O O Nb", "tags": "000100110111100000111011001101010000010101100100101111111100111110000000112212212121222121111221222222112111122221221122112121122211211112121112111111111111111111111111", "positions_angstrom": [[3.497, 2.172, 6.592], [4.709, 10.22, 8.919], [0.591, 2.062, 8.954], [7.393, 2.535, 9.708], [2.102, 1.363, 6.602], [1.678, 7.81, 5.494], [1.133, 2.046, 10.467], [1.916, 4.823, 14.581], [9.574, 1.588, 8.61], [8.837, 0.56, 10.815], [6.038, 3.39, 9.511], [10.046, 5.267, 11.895], [5.203, 0.632, 11.452], [1.025, 2.388, 5.937], [9.637, 4.157, 6.685], [4.038, 8.484, 6.146], [7.383, 0.137, 8.561], [5.687, 0.768, 6.752], [6.511, 8.996, 10.66], [5.016, 5.26, 11.66], [10.263, 5.793, 10.396], [10.448, 8.305, 9.227], [5.11, 9.855, 10.523], [5.529, 3.857, 10.981], [1.365, 6.654, 7.875], [8.922, 6.267, 8.306], [8.387, 7.392, 10.692], [2.134, 7.584, 10.163], [2.509, 8.99, 6.252], [9.081, 10.195, 13.327], [2.26, 10.498, 5.727], [4.152, 8.619, 10.958], [4.19, 7.248, 8.523], [8.236, 1.189, 9.429], [9.948, 6.637, 5.959], [6.011, 10.142, 7.893], [7.526, 5.428, 6.265], [3.711, 7.34, 10.078], [5.747, 3.474, 6.667], [3.867, 3.35, 15.032], [4.978, 2.168, 7.207], [8.579, 4.716, 12.326], [0.079, 6.43, 12.89], [4.911, 2.234, 8.85], [9.001, 5.64, 6.814], [8.236, 8.968, 15.546], [5.216, 6.1, 6.627], [1.629, 1.094, 8.151], [1.143, 2.571, 11.98], [0.963, 3.523, 8.314], [7.067, 7.744, 11.52], [9.507, 6.996, 9.612], [9.181, 0.967, 12.341], [3.06, 3.975, 13.748], [7.856, 9.4, 14.007], [4.108, 4.913, 12.955], [3.952, 5.863, 10.622], [2.57, 2.76, 12.754], [6.573, 4.87, 8.72], [2.074, 9.091, 7.805], [7.394, 8.207, 13.05], [8.039, 2.068, 12.691], [0.554, 4.04, 12.067], [6.697, 10.51, 14.358], [8.026, 3.599, 13.413], [6.244, 4.941, 7.113], [4.938, 7.596, 7.155], [1.471, 7.997, 8.8], [6.199, 8.6, 7.427], [1.042, 6.544, 6.276], [1.518, 5.007, 5.992], [0.704, 3.779, 6.712], [10.467, 9.624, 19.737], [2.308, 9.42, 16.126], [6.885, 7.132, 22.081], [10.385, 4.609, 21.892], [6.957, 4.381, 19.786], [8.634, 6.016, 22.374], [8.63, 9.896, 23.827], [6.825, 5.713, 18.251], [6.884, 4.607, 21.89], [8.647, 5.723, 20.198], [3.384, 7.131, 22.083], [1.679, 10.984, 20.215], [5.134, 6.017, 22.373], [1.633, 0.769, 22.359], [8.637, 7.457, 23.894], [8.642, 3.18, 20.075], [10.383, 1.888, 22.073], [6.463, 3.662, 13.694], [5.136, 8.407, 19.975], [6.778, 10.879, 18.415], [6.997, 2.85, 18.256], [5.132, 9.897, 23.831], [5.134, 7.456, 23.896], [1.579, 5.754, 20.238], [6.881, 9.86, 21.878], [5.132, 4.643, 23.842], [10.384, 7.134, 22.072], [5.132, 2.201, 23.888], [10.384, 9.863, 21.876], [6.885, 8.606, 23.464], [6.704, 10.094, 16.475], [5.055, 10.971, 20.218], [3.384, 9.857, 21.877], [5.149, 6.918, 18.496], [10.318, 4.379, 19.793], [1.613, 3.744, 17.092], [3.773, 3.172, 17.987], [1.633, 6.017, 22.372], [10.384, 8.604, 23.458], [1.635, 4.643, 23.844], [1.633, 2.2, 23.89], [1.965, 6.61, 16.46], [3.384, 8.606, 23.464], [3.383, 1.884, 22.072], [8.643, 8.536, 19.762], [3.211, 4.652, 16.478], [10.384, 3.35, 23.471], [6.884, 3.35, 23.47], [3.342, 5.657, 18.406], [1.634, 1.929, 18.224], [8.632, 4.643, 23.846], [8.531, 0.843, 16.771], [3.382, 4.607, 21.888], [3.398, 8.172, 18.156], [1.64, 3.233, 19.796], [5.132, 0.768, 22.358], [1.629, 7.456, 23.894], [6.883, 1.884, 22.075], [5.175, 1.78, 18.584], [3.432, 4.287, 19.851], [8.633, 2.201, 23.892], [3.346, 9.641, 19.746], [1.698, 1.309, 16.212], [5.133, 5.737, 20.22], [10.561, 8.411, 17.932], [1.632, 9.896, 23.83], [1.594, 6.981, 18.532], [8.634, 0.77, 22.358], [8.675, 11.06, 20.112], [5.188, 3.202, 20.074], [6.844, 9.456, 19.826], [3.384, 3.35, 23.468], [8.646, 7.062, 18.101], [8.567, 1.707, 18.518], [0.385, 8.645, 14.591], [5.253, 1.182, 16.516], [9.922, 6.312, 15.644], [0.808, 6.921, 14.547], [0.164, 1.513, 12.722], [1.63, 8.448, 19.985], [9.033, 3.514, 14.657], [10.568, 0.542, 18.286], [9.996, 2.961, 18.057], [4.632, 6.4, 16.421], [6.146, 6.417, 11.766], [3.766, 0.659, 14.162], [3.513, 7.879, 15.846], [2.856, 7.45, 14.219], [10.512, 10.041, 16.199], [3.34, 0.604, 18.248], [4.851, 9.262, 15.936], [10.261, 4.252, 16.158], [5.602, 1.681, 13.266], [10.415, 5.664, 18.222], [6.68, 8.394, 17.872], [3.461, 11.002, 15.886]]}, "run_times": ["melt and quench of 2 cells with the learned potential PET-MAD, 64 runs (168 atoms): 2,430 to 6,181 s each on 4 vCPUs (AMD EPYC, Intel Xeon).", "r²SCAN relaxation, 128 runs (168 atoms): 105 to 1,023 s each on 16 vCPUs (AMD EPYC, Intel Xeon).", "HSE06 single point, 4 runs (168 atoms): 433 to 1,474 s each on 16 vCPUs (AMD EPYC, Intel Xeon)."]}